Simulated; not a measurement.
{"formula": "FePt5Cu4", "space_group": "P4/mmm", "property": "magnetocrystalline anisotropy and orbital moments", "method": {"name": "r²SCAN with spin–orbit coupling, in the projected form, by second variation, summed by tetrahedra", "program": "dft", "known_error": "On 20 ferromagnetic metals in our tests, given their measured structures and orders, it had the measured easy direction for 16 and the anisotropy constant within a factor of two for 10, but another order can reverse its sign. r²SCAN has no unique form for spins that can tilt. On 60 random magnets with small cells, in the DFT code but with smearing, older PAW data and coarser k-meshes, the spin–orbit part in its multicollinear form, which we trust less, differed from the projected form's by a median of 21%, and had the other sign for 6. In the projected form, second variation came within 10% of self-consistent runs for 56 of the 58 of those that had both."}, "notes": ["With so heavy an element, second variation can be a third off a self-consistent result.", "The anisotropy is for 0 K, and includes the dipolar energy. We haven't tested the orbital moments against measurements.", "An element's sites are numbered as they come in the structure.", "The remaining notes are on the crystal's structure and ground state.", "r²SCAN puts the magnetic metals Cr, Fe and Co too low in energy beside many of their compounds, so one that has been made can seem unstable, most of all where that element is among its competing phases.", "r²SCAN can give a metal moments that are too large, or that the real one lacks, and can choose the wrong order."], "structure": {"cell": {"a": 2.758, "c": 17.82}, "sites": [["Fe", "1a", 0, 0, 0], ["Pt", "1d", 0.5, 0.5, 0.5], ["Pt", "2h", 0.5, 0.5, 0.1005], ["Pt", "2h", 0.5, 0.5, 0.301], ["Cu", "2g", 0, 0, 0.2023], ["Cu", "2g", 0, 0, 0.4006]], "relaxed_in": "r²SCAN", "starting_structure": "a calculated one from the Alexandria database"}, "values": {"anisotropy_constant_MJ_per_m3": 2.42, "anisotropy_energy_meV_per_magnetic_atom": 2.0, "easy_axis": "c", "direction_is_clear_of_the_k_point_error": true, "orbital_moments_μB": {"spins along c": {"Fe": 0.053, "Pt2": 0.054, "Pt3": 0.002, "Cu1": -0.002}, "spins along a": {"Fe": 0.057, "Pt2": 0.073, "Pt3": 0.009, "Cu1": -0.007}}}, "ground_state": {"method": "r²SCAN", "program": "dft", "energy_above_hull_meV_per_atom": 31, "magnetic_order": "antiferromagnetic"}, "notes_on_the_results": {"notes": ["In the calculated order, spins are parallel out to 17.66 Å, and opposed in all of the Fe–Fe pairs at 17.82 Å and in all at 18.03 Å. The real crystal's pattern can be another.", "Spin–orbit coupling is added to the collinear state by second variation. In r²SCAN the spin moments within atomic spheres are Fe ±3.36, Pt2 ±0.29 μB.", "The easy axis is c. Spins at right angles to it, along a, cost 2.04 meV per magnetic atom more, so K = 2.42 MJ/m³, to within about 0.07 from the k-points and how they are summed.", "In meV per magnetic atom, the energy along a less that along c is made of +2.15 from spin–orbit coupling in second variation with smearing, +0.09 from removing the smearing and −0.20 from the dipolar fields between the atoms (without a sample's shape). Half the change in each element's spin–orbit energy is Fe −0.74, Pt +2.14, Cu +0.00. That splits what two elements cause together equally between them, and would add up to the first part if second order were exact. Here the shares add up to +1.40, which is far from it, so they are at best a rough guide to which element causes the anisotropy.", "Orbital moments are means over a site's atoms, projected on orthogonalised (Löwdin) atomic orbitals, in second variation, and positive where parallel to the atom's spin.", "The dipolar part is summed over the spin density of the run without spin–orbit coupling. It leaves out each atom's field on itself, taking an atom to be all the points that lie nearest to it.", "In its projected form, r²SCAN sees the spin density only along the direction that is being tested, so a tilt of the spins away from that direction has no exchange field.", "The finest k-mesh has 5,292 points. The directions' energies are summed on it by tetrahedra, which have no smearing but converge more slowly with the k-mesh. The density, the spin and orbital moments and the elements' shares have a Gaussian smearing of 0.1 eV. The PAW data and the cutoff, of 627 eV, are the defaults of the DFT code."]}, "run_times": {"this_property": ["r²SCAN single point (20 atoms, 196 k-points, spin-polarised): 85 s on 8 vCPUs (Intel Xeon).", "NumPy and SciPy, dipolar sum over the spin density: 14 s on 8 vCPUs (Intel Xeon).", "r²SCAN single point with force-theorem magnetic anisotropy, continued from the converged state, 3 runs (20 atoms, 196 k-points, spin-polarised): from 3.5 min to 20 min (5,292-point k-mesh for the non-self-consistent bands) on 8 vCPUs (Intel Xeon), summing to 35 min.", "Together these used 4.9 vCPU-hours."]}}